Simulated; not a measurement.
{"formula": "MgCdSi2As4", "space_group": "I-4", "property": "point defect", "of": {"defect": "Fe on Mg's site"}, "method": {"name": "r²SCAN supercell at one k-point, searched from several starting structures in PBEsol, corrected for its size, and set against HSE06's band edges", "program": "VASP 6.6.1, with our DFT code for the band edges and the permittivity, and pydefect 0.10.1 for the correction", "known_error": "Twenty-nine levels of Ti to Cu, nearly all in tetrahedral semiconductors, were 0.2 eV from measured ones on average, but both in gaps of over 3.5 eV were 0.8 too high; formation energies were 0.5 eV off for Schottky and Frenkel pairs, nearly all in halides, and a like calculation of neutral oxygen vacancies was 0.8 eV off."}, "notes": ["Charges from +4 to −4 were calculated, in a supercell of 48 atoms whose images lie 10.8 Å apart. There, at one mean-value k-point, away from Γ, VASP relaxed 46 defect structures with PBEsol, and then, with r²SCAN, the best at each charge that the defect held. A relaxation stops, often at its first step in the second functional, once it is predicted to gain under 4 meV more in the first or 8 meV in the second, and that gain is counted. One that runs out of steps may have up to 50 meV left. The size correction (after Kumagai and Oba) uses a static permittivity of 12.0 to 12.3 by axis.", "Where Fe has a partly filled d or f shell, its levels are less sure, since r²SCAN misplaces such a shell.", "The remaining notes are on the crystal's structure and ground state.", "The gap in r²SCAN is typically 20 to 30% too narrow, by our tests."], "caution": "Some of these results are doubtful; see the notes after them.", "structure": {"cell": {"a": 5.913, "c": 10.823}, "sites": [["Mg", "2a", 0, 0, 0], ["Cd", "2c", 0, 0.5, 0.25], ["Si", "2b", 0, 0, 0.5], ["Si", "2d", 0, 0.5, 0.75], ["As", "8g", 0.2114, 0.2535, 0.6229]], "relaxed_in": "r²SCAN", "starting_structure": "a calculated one from the Open Quantum Materials Database"}, "values": {"host_band_gap_eV": 1.88, "stable_charges": [1, 0, -1], "transition_levels": [{"charges": "+1/0", "above_valence_band_eV": 0.27, "below_conduction_band_eV": 1.61}, {"charges": "0/-1", "above_valence_band_eV": 1.33, "below_conduction_band_eV": 0.55}], "formation_energy_with_fermi_level_at_valence_band_top_eV": {"+2": 1.1, "+1": 0.57, "0": 0.84, "-1": 2.17, "-2": 4.67}, "formation_energy_with_fermi_level_in_mid_gap_eV": 0.84, "growth_for_these_energies": {"favours_the_defect": "most", "chemical_potentials_from_elements_at_0_K_eV": {"Fe": -0.34, "Mg": -1.36}, "in_equilibrium_with": ["solid CdSiAs₂ from the Materials Project", "solid MgAs₄ from the Materials Project", "solid FeSi₂ from the Materials Project"]}, "unpaired_electrons": {"+1": 5, "0": 4, "-1": 3}, "capture_of_a_carrier": {"charge_before": -1, "captures": "hole", "zero_phonon_line_eV": 1.33, "relaxation_energy_eV": 0.12, "mean_phonon_energy_meV": 24, "huang_rhys_factor": 5.0, "classical_barrier_to_nonradiative_capture_eV": 3.04, "emission_peak_if_radiative_eV": 1.21, "emission_width_at_300_K_eV": 0.19}}, "ground_state": {"method": "r²SCAN", "program": "our DFT code", "energy_above_hull_meV_per_atom": 0, "magnetic_order": "none"}, "notes_on_the_results": {"notes": ["Aligned by the mean electrostatic potential, HSE06's valence-band top lies 0.21 eV below r²SCAN's, and its conduction-band bottom 0.10 eV above r²SCAN's, whose gap is 1.57 eV with the supercell's settings. Unless it is said below, a deep level stays put while those edges move, so its depth changes by that edge's shift.", "At a charge of 0, with four unpaired electrons and 93% of the atoms' spin on one Fe, it has 4 As at 2.48 Å, where Mg had 4 As at 2.61 Å. At a charge of −1, with three unpaired electrons and 96% of the atoms' spin on one Fe, it has 4 As at 2.43 Å, where Mg had 4 As at 2.61 Å. At a charge of +1, with five unpaired electrons and 85% of the atoms' spin on one Fe, it has 4 As at 2.48 Å, where Mg had 4 As at 2.61 Å.", "At a charge of −1 the defect can capture a hole from the valence-band top, which frees 1.33 eV. The atoms then move, by 1.4 amu^½ Å in mass-weighted distance, and give 0.12 eV to phonons, so the emission peaks at 1.21 eV. Of that relaxation, 0.03 eV is the correction for the cell's size, mostly for the ions' polarisation beyond it. The motion and its forces are only those within the cell. By the forces that set off that motion, the phonons' mean energy is 24 meV, and so the Huang–Rhys factor is 5.0. That makes the band 0.13 eV wide at half its height in the cold, and 0.19 eV at 300 K. The two states' parabolas cross 3.0 eV up, which is the classical barrier to capture without light. Any error in HSE06's gap passes into these energies. Stiff modes rule the phonons' mean energy, so the Huang–Rhys factor is a lower bound. This isn't the light of a transition within Fe's own d or f shells, which wasn't calculated. In our tests in GaN, this method's emission peaks were 0.15 to 0.9 eV too low.", "With the Fermi level at the valence-band top, the formation energy is 7.48 eV at a charge of −3 and 10.72 eV at −4. By these runs those charges are never stable, and in a larger cell the defect may not keep them.", "At a charge of +2, where it isn't stable, the last carriers may be the band's own, which only so small a cell holds near the defect. An electron that might trap itself beside it wasn't sought. Only the nearest neighbours are listed, so longer bonds may be left out."]}, "run_times": {"this_property": ["Our DFT code, r²SCAN single point (8 atoms, 4×4×4 k-mesh): 8 s on 4 vCPUs (Intel Xeon 6975P-C).", "Our DFT code, HSE06 single point with band energies (8 atoms, 4×4×4 k-mesh, bands at 4 k-points): 51 s on 16 vCPUs (Intel Xeon).", "Our DFT code, r²SCAN single point with band energies (8 atoms, 5×5×5 k-mesh, bands at 4 k-points): 10 s on 4 vCPUs (Intel Xeon Platinum 8259CL).", "Our DFT code, r²SCAN DFPT Γ-point phonons, permittivity and Born charges with their ground state (8 atoms, 75 k-points, 7×7×7 k-mesh for the density and further k-points of its own for the field's response): 2.8 min on 4 vCPUs (Intel Xeon 6975P-C).", "pydefect, finite-size charge corrections, 51 runs: 1 to 4 s each on 4 vCPUs, summing to 1.9 min.", "Its runs, timed or not, include those on the perfect crystal, and any on an element, but not those behind its hull of competing phases."]}}